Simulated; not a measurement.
{"material": "amorphous SiO₂/largely crystalline HfO₂ with an oxide layer of 50% Sc and 50% Te", "family": "dipole layers between amorphous silica and largely crystalline hafnia", "design": {"dopant": "Sc", "codopant": "Te", "share": 50}, "added_cations_1e14_per_cm2": {"Sc": 3.63, "Te": 3.63}, "method": "Learned potentials made this structure. NEP89 quenched the two films, and PET-MAD relaxed them, and then, with every mass set to 25 u, melted the middle of the stack at 5000 K, held it at 3200 K for 4.5 ps, cooled it to 1400 K in 9 ps and then to 100 K, and relaxed it. r²SCAN at 500 eV (PAW, Γ point, dipole correction) then relaxed it for up to 12 steps, towards 0.12 eV/Å. Atoms tagged 0 stayed where the potentials put them, and those tagged 2 moved as one body. The undoped stacks' and crystalline oxides' values were calculated beforehand in the DFT code, with the same PAW files. A threshold shift is the vacuum step of a blank, which is the same stack with a layer of HfO₂, less this stack's.", "check_against_measurements": "This method missed its check: for six elements, differences between mean shifts were 0.32 V off, where 0.25 was allowed and predicting no change gives 0.44. That supports a large change's direction, and not its size. The other quantities are unchecked. Measured with Sc alone, in other stacks: −0.05 V for a whole film of its oxide, with fixed charge taken out (Adachi et al., ECS Transactions 11(4), 157, 2007). No measured shift was compared for Te.", "limits": "There is no silicon channel, gate metal or fixed charge, and the layer was put at the interface by hand. The potentials have no explicit long-range electrostatics. PET-MAD's energies favour large dipoles more than r²SCAN's do, so it probably exaggerates differences between layers. The slab's free faces can set its gap. The melt's height is fixed by an assumed volume for each oxide, which the added thickness mostly repeats.", "note": "This is one small glass. Its step scatters from glass to glass by 0.6 to 1.2 V, depending on the layer, so only the mean of many is a prediction. A state's shares are as the DFT code divides it among the atoms, and another division would give other shares.", "zero_of_the_shifts": "The blank only adds HfO₂ to HfO₂, which should shift nothing, yet its vacuum step lies 0.26 ± 0.05 V from that of the stack with no layer, for an unknown cause. So the zero of these shifts is unsure by about that much, and those from the blank were mostly more negative than the measured ones.", "threshold_shift_of_all_cells_V": {"mean": -0.511, "standard_error": 0.065, "cells": 126, "mean_from_the_stack_with_no_layer": -0.248}, "r2SCAN": {"vacuum_step_hafnia_less_silica_eV": -0.758, "slab_gap_eV": 3.85, "highest_filled_state_shares": {"O": 0.82, "Si": 0.0, "Hf": 0.03, "Sc": 0.01, "Te": 0.13}, "lowest_empty_state_shares": {"O": 0.37, "Si": 0.01, "Hf": 0.06, "Sc": 0.22, "Te": 0.34}, "threshold_shift_V": -0.016, "largest_force_left_eV_per_angstrom": 0.103, "dopants": {"Sc": {"effective_coordination_number": 4.72, "oxygen_bond_angstrom": 2.075, "share_of_its_oxygens_on_Si": 0.44, "share_of_its_oxygens_on_Hf": 0.56}, "Te": {"effective_coordination_number": 3.1, "oxygen_bond_angstrom": 1.911, "share_of_its_oxygens_on_Si": 0.23, "share_of_its_oxygens_on_Hf": 0.77}}, "Si_O_Si_bridges": 41, "oxygens_on_one_Si": 14, "O_O_bonds": 0}, "structure_from_the_learned_potentials": {"cell_angstrom": [10.5, 10.5, 29.0], "elements": "O O O O O O Si O O O O Si O Si O O O O O O Si Si O O O Si O O Si Si O O Si O O O Si Si O O O Si O Si O Si O O O O O Si Si Si O O Si Si O Si O Si O Si O O O Si O O O Si O O O Hf O O O Hf Hf Hf O O O Hf Hf O O O O O O O O O O O Hf O O Hf O Hf O Hf O O Hf Hf O O Hf O O Hf Hf Hf O O O O O Hf Hf Hf O O O O O O Hf O O O Hf Hf O O Hf Hf O O Sc O O Te O O Sc Te O Sc O O O O Te O O Sc Te O O O", "tags": "1000110101101101010001000110101111010011010010111001100011011011001000101211222212112122121222211111122121122121211221122221211112122112111222121111111111111111111111", "positions_angstrom": [[1.234, 1.753, 12.286], [0.661, 9.747, 7.977], [6.392, 0.08, 5.712], [7.056, 6.276, 7.602], [8.429, 1.165, 11.752], [6.661, 4.545, 9.61], [3.548, 4.322, 8.224], [2.154, 8.562, 9.789], [1.014, 5.761, 5.354], [4.797, 9.011, 9.959], [8.72, 2.069, 14.973], [2.032, 4.522, 5.653], [2.833, 6.034, 11.914], [6.332, 9.488, 9.7], [0.21, 8.219, 5.859], [8.517, 2.154, 9.292], [8.786, 9.761, 6.702], [3.648, 5.21, 9.569], [6.623, 9.384, 8.127], [3.448, 2.837, 8.871], [7.683, 5.137, 8.533], [9.219, 1.295, 16.299], [4.848, 4.446, 7.255], [6.923, 8.059, 5.777], [3.56, 4.6, 5.002], [10.14, 6.59, 9.318], [5.276, 5.037, 11.7], [0.083, 6.417, 7.766], [0.683, 9.234, 9.51], [8.781, 2.547, 7.727], [8.467, 8.715, 13.822], [2.115, 3.272, 14.269], [3.342, 9.66, 9.991], [0.597, 8.386, 15.794], [0.452, 0.403, 5.599], [3.158, 3.5, 11.737], [10.4, 6.648, 6.156], [6.131, 1.59, 6.28], [0.709, 6.029, 10.379], [8.769, 1.952, 17.755], [1.228, 3.154, 5.204], [1.828, 3.186, 12.647], [7.602, 1.926, 6.839], [0.953, 1.858, 6.165], [9.99, 8.169, 9.656], [5.069, 4.354, 5.648], [8.745, 5.857, 9.534], [7.242, 8.819, 10.836], [7.839, 4.354, 12.296], [2.431, 1.623, 6.775], [10.278, 2.245, 7.22], [1.532, 0.211, 11.934], [7.52, 1.656, 10.481], [3.51, 1.493, 7.967], [5.62, 2.829, 5.328], [5.017, 1.381, 7.433], [6.776, 5.09, 15.324], [6.652, 4.294, 11.233], [8.871, 6.285, 5.669], [3.754, 4.921, 11.168], [0.514, 10.343, 10.69], [7.275, 6.494, 6.011], [6.386, 3.674, 14.605], [1.18, 5.897, 11.917], [2.263, 4.556, 7.265], [8.531, 4.134, 7.595], [6.472, 0.583, 9.931], [10.399, 9.663, 6.532], [6.222, 5.468, 5.256], [3.064, 0.186, 8.776], [0.74, 6.95, 13.03], [7.186, 9.444, 6.592], [3.988, 3.301, 16.131], [3.994, 10.271, 23.986], [4.144, 9.28, 20.076], [7.126, 5.304, 18.667], [9.23, 2.625, 21.985], [7.49, 7.831, 23.941], [7.496, 10.274, 23.989], [5.741, 3.872, 23.569], [2.084, 2.735, 19.861], [7.492, 1.214, 22.464], [7.27, 4.494, 16.753], [7.559, 1.278, 20.346], [3.991, 2.578, 23.936], [1.713, 8.187, 14.277], [3.996, 6.458, 22.463], [9.243, 0.094, 22.175], [1.14, 3.582, 16.72], [3.99, 5.022, 23.994], [2.75, 10.494, 16.655], [2.236, 2.618, 21.984], [0.496, 5.018, 23.998], [9.238, 7.872, 21.983], [5.745, 0.095, 22.172], [2.644, 1.91, 18.138], [7.679, 3.781, 19.887], [9.935, 8.981, 18.493], [3.67, 0.098, 18.548], [7.318, 6.634, 20.348], [5.926, 0.844, 15.919], [5.745, 9.124, 23.561], [5.739, 2.622, 21.981], [4.256, 7.35, 16.685], [7.491, 5.023, 23.998], [6.816, 9.986, 17.481], [6.728, 8.395, 16.068], [0.486, 2.576, 23.939], [9.24, 3.873, 23.573], [5.613, 7.916, 19.84], [5.744, 5.343, 22.179], [3.946, 1.653, 20.285], [7.493, 6.462, 22.469], [3.987, 6.718, 20.402], [7.276, 8.981, 19.141], [2.246, 9.12, 23.561], [0.497, 6.456, 22.466], [9.182, 7.675, 19.649], [3.627, 1.253, 14.391], [2.252, 7.867, 21.977], [7.485, 2.58, 23.941], [4.0, 7.829, 23.934], [9.244, 5.346, 22.186], [2.388, 7.905, 19.857], [3.992, 1.209, 22.461], [2.249, 1.898, 16.093], [0.551, 6.947, 20.247], [7.784, 6.177, 14.699], [0.476, 1.533, 20.321], [0.501, 7.826, 23.933], [4.908, 9.145, 17.605], [2.244, 5.34, 22.176], [9.244, 9.125, 23.566], [5.714, 1.103, 18.323], [8.85, 6.263, 18.286], [0.494, 10.267, 23.992], [9.186, 2.413, 19.722], [5.923, 2.407, 19.9], [5.564, 3.746, 18.501], [2.241, 0.092, 22.173], [0.492, 1.208, 22.466], [2.242, 3.872, 23.569], [1.919, 9.72, 19.06], [5.745, 7.871, 21.977], [0.823, 9.666, 17.292], [2.714, 5.813, 15.79], [8.542, 10.287, 16.406], [1.066, 4.984, 17.944], [5.649, 6.646, 18.209], [2.752, 7.351, 17.949], [7.653, 2.573, 13.357], [8.47, 7.862, 15.473], [0.169, 3.817, 19.264], [5.888, 2.797, 16.744], [6.453, 2.662, 11.217], [0.344, 1.008, 16.301], [5.293, 5.79, 15.572], [0.777, 4.375, 12.34], [3.702, 4.618, 14.756], [6.384, 0.644, 13.271], [2.55, 4.539, 19.057], [7.78, 9.85, 12.395], [4.992, 0.005, 14.472], [3.062, 10.448, 11.392], [1.338, 9.819, 13.248], [3.57, 8.196, 14.979]]}, "structure_after_r2SCAN": {"cell_angstrom": [10.5, 10.5, 29.0], "elements": "O O O O O O Si O O O O Si O Si O O O O O O Si Si O O O Si O O Si Si O O Si O O O Si Si O O O Si O Si O Si O O O O O Si Si Si O O Si Si O Si O Si O Si O O O Si O O O Si O O O Hf O O O Hf Hf Hf O O O Hf Hf O O O O O O O O O O O Hf O O Hf O Hf O Hf O O Hf Hf O O Hf O O Hf Hf Hf O O O O O Hf Hf Hf O O O O O O Hf O O O Hf Hf O O Hf Hf O O Sc O O Te O O Sc Te O Sc O O O O Te O O Sc Te O O O", "tags": "1000110101101101010001000110101111010011010010111001100011011011001000101211222212112122121222211111122121122121211221122221211112122112111222121111111111111111111111", "positions_angstrom": [[1.255, 1.586, 12.378], [0.661, 9.747, 7.977], [6.392, 0.08, 5.712], [7.056, 6.276, 7.602], [8.426, 1.203, 11.758], [6.617, 4.559, 9.565], [3.548, 4.322, 8.224], [2.156, 8.524, 9.741], [1.014, 5.761, 5.354], [4.779, 8.937, 9.89], [8.68, 2.143, 14.889], [2.032, 4.522, 5.653], [2.722, 5.908, 11.951], [6.332, 9.358, 9.699], [0.21, 8.219, 5.859], [8.494, 2.108, 9.269], [8.786, 9.761, 6.702], [3.596, 5.225, 9.557], [6.623, 9.384, 8.127], [3.448, 2.837, 8.871], [7.683, 5.137, 8.533], [9.164, 1.316, 16.18], [4.848, 4.446, 7.255], [6.923, 8.059, 5.777], [3.56, 4.6, 5.002], [10.122, 6.583, 9.309], [5.196, 4.982, 11.664], [0.083, 6.417, 7.766], [0.687, 9.205, 9.498], [8.781, 2.547, 7.727], [8.3, 8.771, 13.708], [2.031, 3.357, 14.154], [3.342, 9.62, 9.956], [0.594, 8.324, 15.693], [0.452, 0.403, 5.599], [3.095, 3.404, 11.638], [10.4, 6.648, 6.156], [6.131, 1.59, 6.28], [0.699, 5.994, 10.332], [8.689, 1.931, 17.642], [1.228, 3.154, 5.204], [1.768, 3.082, 12.551], [7.602, 1.926, 6.839], [0.953, 1.858, 6.165], [9.976, 8.159, 9.64], [5.069, 4.354, 5.648], [8.728, 5.853, 9.541], [7.212, 8.612, 10.803], [7.76, 4.33, 12.234], [2.431, 1.623, 6.775], [10.278, 2.245, 7.22], [1.566, 0.06, 11.953], [7.519, 1.636, 10.475], [3.51, 1.493, 7.967], [5.62, 2.829, 5.328], [5.017, 1.381, 7.433], [6.67, 5.148, 15.222], [6.576, 4.268, 11.174], [8.871, 6.285, 5.669], [3.673, 4.858, 11.142], [0.542, 10.304, 10.681], [7.275, 6.494, 6.011], [6.279, 3.715, 14.531], [1.054, 5.756, 11.884], [2.263, 4.556, 7.265], [8.531, 4.134, 7.595], [6.544, 0.421, 10.096], [10.399, 9.663, 6.532], [6.222, 5.468, 5.256], [3.064, 0.186, 8.776], [0.566, 6.755, 13.013], [7.186, 9.444, 6.592], [3.838, 3.463, 16.049], [3.921, 10.398, 23.84], [4.06, 9.384, 19.975], [7.068, 5.405, 18.552], [9.158, 2.751, 21.839], [7.418, 7.957, 23.795], [7.424, 10.4, 23.843], [5.669, 3.998, 23.423], [1.99, 2.868, 19.723], [7.42, 1.34, 22.318], [7.182, 4.57, 16.649], [7.471, 1.368, 20.207], [3.919, 2.705, 23.79], [1.729, 7.888, 14.258], [3.924, 6.585, 22.317], [9.171, 0.221, 22.029], [1.012, 3.678, 16.579], [3.918, 5.148, 23.848], [2.736, 10.614, 16.54], [2.164, 2.744, 21.838], [0.424, 5.144, 23.853], [9.166, 7.998, 21.837], [5.673, 0.222, 22.026], [2.542, 2.016, 18.027], [7.601, 3.853, 19.734], [9.881, 9.072, 18.307], [3.595, 0.21, 18.458], [7.255, 6.743, 20.206], [5.819, 0.918, 15.797], [5.673, 9.25, 23.415], [5.666, 2.748, 21.835], [4.287, 7.486, 16.587], [7.419, 5.149, 23.852], [6.767, 10.113, 17.361], [6.634, 8.467, 15.982], [0.414, 2.702, 23.793], [9.168, 3.999, 23.427], [5.553, 8.045, 19.704], [5.672, 5.469, 22.033], [3.859, 1.762, 20.143], [7.421, 6.588, 22.323], [3.94, 6.818, 20.249], [7.24, 9.097, 19.014], [2.174, 9.247, 23.416], [0.424, 6.582, 22.32], [9.11, 7.8, 19.487], [3.582, 1.409, 14.284], [2.18, 7.994, 21.831], [7.413, 2.706, 23.796], [3.928, 7.955, 23.788], [9.172, 5.472, 22.041], [2.332, 7.972, 19.7], [3.92, 1.336, 22.315], [2.161, 1.991, 15.987], [0.48, 7.053, 20.087], [7.652, 6.251, 14.585], [0.408, 1.646, 20.175], [0.429, 7.953, 23.787], [4.88, 9.244, 17.563], [2.172, 5.466, 22.03], [9.172, 9.251, 23.421], [5.64, 1.224, 18.19], [8.781, 6.367, 18.14], [0.422, 10.394, 23.846], [9.097, 2.471, 19.593], [5.842, 2.517, 19.765], [5.456, 3.863, 18.386], [2.169, 0.218, 22.027], [0.42, 1.334, 22.32], [2.17, 3.998, 23.423], [1.858, 9.787, 18.909], [5.673, 7.997, 21.831], [0.825, 9.675, 17.118], [2.529, 5.949, 15.31], [8.46, 10.323, 16.218], [0.891, 5.07, 17.793], [5.619, 6.747, 18.095], [2.721, 7.431, 17.775], [7.582, 2.576, 13.315], [8.352, 7.924, 15.347], [0.029, 3.914, 19.102], [5.738, 2.9, 16.635], [6.388, 2.637, 11.094], [0.29, 1.04, 16.171], [5.175, 5.832, 15.469], [0.668, 4.192, 12.139], [3.628, 4.652, 14.556], [6.313, 0.719, 13.176], [2.386, 4.675, 18.894], [7.661, 9.866, 12.256], [4.89, 0.112, 14.34], [3.098, 10.382, 11.372], [1.41, 9.538, 13.159], [3.578, 8.308, 14.922]]}, "run_times": ["melt and quench of 2 cells with the learned potential PET-MAD, 64 runs (166 atoms): 2,055 to 4,814 s each on 4 vCPUs (AMD EPYC, Intel Xeon).", "r²SCAN relaxation, 128 runs (166 atoms): 116 to 928 s each on 16 vCPUs (AMD EPYC, Intel Xeon).", "HSE06 single point, 4 runs (166 atoms): 445 to 542 s each on 16 vCPUs (AMD EPYC)."]}